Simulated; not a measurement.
{"reaction": "TaHF4 → TaF4 + H", "what": "Loss of H from tetrafluorohydridotantalum as a radical, in the gas", "about": "Each species is calculated as one uncharged molecule in vacuum, in its lowest form found, whatever its form in a real solid, liquid or vapour. Molecules are chosen to fill series, and some have never been made.", "series": ["Loss of X from TaF4X as a radical, in the gas", "Loss of H from TaHZ4 as a radical, in the gas"], "method": {"program": "The DFT code, in Gaussian basis sets, with all electrons and scalar relativity (X2C).", "structures": "Shapes, conformers and spins were searched with the learned potential OrbMol-v2. The lowest few of each spin were then relaxed in PBE0-D3(BJ), which also gave the harmonic vibrations. That used x2c-TZVPPall on C and H, and the energies' basis on other atoms.", "energies": "Single points on those structures, each with a search for lower electronic states, in x2c-TZVPPall (quadruple zeta from K on) with added diffuse functions, and with no counterpoise correction. Open shells are unrestricted, and so is a singlet where that lowers it. Each species has the spin that is lowest in ωB97M-V, which is the main method. ωB97M(2) is a double hybrid. Its second-order term can fail badly for a partly filled d shell, above all in the first row.", "CCSD(T)": "On restricted Hartree–Fock orbitals, in x2c-TZVPPall, plus MP2's change on going to x2c-QZVPPall with added diffuse functions. Hf to Hg instead have cc-pwCVTZ-PP and cc-pwCVQZ-PP, with core potentials. The valence is correlated, with any shells just under it, and the rest is frozen. It isn't extrapolated to a complete basis.", "thermal_terms": "An ideal gas at 1 bar, of rigid rotors with PBE0-D3(BJ)'s unscaled harmonic vibrations. The entropy of modes under about 100 cm⁻¹ is damped by Grimme's formula. Only one conformer counts, so entropies and free energies of floppy molecules are rough. All the methods share these terms, and the spin–orbit shift.", "charges_and_bond_orders": "Intrinsic charges and spin populations come from the DFT code's own form of intrinsic atomic orbitals, and bond orders are Wiberg–Mayer indices in similar orbitals.", "spin_orbit_coupling": "Its shift is that of self-consistent two-component PBE0, in a triple-zeta basis with spin–orbit core potentials on heavy atoms. A light degenerate radical has its first-order lowering instead, and a free F, Cl or Br atom has its hydride's shift plus that lowering (an atom's from the DFT code's built-in PBE atom)."}, "check_against_measurements": "This reaction counts as unchecked, as the check had too few cases like it. On 30 measured transition metals' bond enthalpies (nearly all to F, Cl or methyl, and none of them to Zr or Hf), ωB97M-V is off by a mean of 18 kJ/mol (4.8%), and passes the marks that were set beforehand.", "check_of_the_search": "Of 139 random reactions that were searched again, with 2.5 times the effort and other random starts, 0 of 263 species and 2 of 32 saddles came out over 4 kJ/mol lower. The largest fall in a barrier was 41 kJ/mol (13%). The reaction enthalpies moved by a mean of 0.1 kJ/mol (0.04%). That leaves out 1 whose repeat hadn't ended.", "products_less_reactants": {"enthalpy_at_298_K_kJ_per_mol": {"ωB97M-V": 285.4, "PBE0-D3(BJ)": 277.1, "r²SCAN-D4": 284.6, "ωB97M(2)": 288.3, "CCSD(T)": 290.1}, "agreement": "The 5 values agree on its sign. They span 13 kJ/mol, or 5% of ωB97M-V's.", "its_parts_kJ_per_mol": {"ωB97M-V electronic energy": 301.6, "spin–orbit shift": -0.7, "PBE0-D3(BJ) zero-point energy": -21.5, "heating to 298 K": 6.0}, "PBE0-D3(BJ)_entropy_at_298_K_J_per_mol_K": 115, "ωB97M-V_Gibbs_energy_at_1_bar_kJ_per_mol": {"298 K": 251, "500 K": 227, "700 K": 203}, "D3(BJ)_dispersion's_part_of_PBE0's_value_kJ_per_mol": 1.7}, "the_broken_bond_in_PBE0-D3(BJ)": {"ligand": "H", "distances_Å": {"Ta–H": 1.739}, "bond_order": 0.87, "relaxed_force_constant_N_per_m": 226, "ligand's_intrinsic_charge_e": -0.2, "ligand's_Bader_charge_e": -0.38, "electronic_energy_to_part_the_unrelaxed_fragments_kJ_per_mol": 319, "their_relaxation_afterwards_kJ_per_mol": {"the rest": -26, "the ligand": 0}}, "ceilings_on_the_rate": {"method": "A rough ceiling, as no path was searched: the equilibrium constant, times the rate at which the two products would rejoin if every collision of hard spheres 5 Å across did so, and at most kT/h. A barrier to rejoining, a change of spin or the need to line up makes the real rate lower, perhaps by powers of ten. It's the forward rate alone, in the high-pressure limit, so a small molecule at a reactor's pressure can be far slower, and a surface far faster. The rates aren't checked against measurements, and an error of 10 kJ/mol changes one 8-fold at 300 °C. The methods share their entropies, whose error can be tenfold too, and isn't in the spread.", "200 °C": {"log10_of_the_rate_per_s": {"ωB97M-V": -14.9, "PBE0-D3(BJ)": -13.9, "r²SCAN-D4": -14.8, "ωB97M(2)": -15.2, "CCSD(T)": -15.4}, "spread_across_methods_in_powers_of_ten": 1.4, "in_ωB97M-V": {"set_by": "the products' parting", "ΔH_kJ_per_mol": 287, "log10_of_the_prefactor_of_exp(−ΔH/RT)_per_s": 16.9}}, "300 °C": {"log10_of_the_rate_per_s": {"ωB97M-V": -9.3, "PBE0-D3(BJ)": -8.6, "r²SCAN-D4": -9.3, "ωB97M(2)": -9.6, "CCSD(T)": -9.8}, "spread_across_methods_in_powers_of_ten": 1.2, "in_ωB97M-V": {"set_by": "the products' parting", "ΔH_kJ_per_mol": 288, "log10_of_the_prefactor_of_exp(−ΔH/RT)_per_s": 16.9}}, "400 °C": {"log10_of_the_rate_per_s": {"ωB97M-V": -5.5, "PBE0-D3(BJ)": -4.8, "r²SCAN-D4": -5.4, "ωB97M(2)": -5.7, "CCSD(T)": -5.8}, "spread_across_methods_in_powers_of_ten": 1.0, "in_ωB97M-V": {"set_by": "the products' parting", "ΔH_kJ_per_mol": 289, "log10_of_the_prefactor_of_exp(−ΔH/RT)_per_s": 16.9}}}, "species": [{"species": "TaHF4", "name": "tetrafluorohydridotantalum", "formula": "HF4Ta", "spin": "singlet", "starts_relaxed": {"by the learned potential": 16, "by DFT, until clearly higher": 3}, "in_PBE0-D3(BJ)": {"bonds_to_the_centre": [{"ligand": "H", "count": 1, "distances_Å": {"Ta–H": 1.739}, "bond_order": 0.87, "relaxed_force_constant_N_per_m": 226, "ligand's_intrinsic_charge_e": -0.2}, {"ligand": "F", "count": 2, "distances_Å": {"Ta–F": 1.866}, "bond_order": 0.83, "relaxed_force_constant_N_per_m": 464, "ligand's_intrinsic_charge_e": -0.46}, {"ligand": "F", "count": 2, "distances_Å": {"Ta–F": 1.841}, "bond_order": 0.87, "relaxed_force_constant_N_per_m": 496, "ligand's_intrinsic_charge_e": -0.44}], "angles_degrees": {"F–Ta–F": [93, 126, 166], "F–Ta–H": [83, 117]}, "centre's_charge_e": {"intrinsic": 2.01, "Bader": 3.01}, "dipole_moment_D": 0.17, "highest_filled_level_eV": -10.06, "orbital_gap_eV": 7.68, "zero_point_energy_kJ_per_mol": 43.2, "entropy_at_298_K_J_per_mol_K": 340, "strongest_harmonic_infrared_bands_[cm⁻¹,km/mol]": [[223, 20], [669, 298], [733, 31], [757, 193], [1976, 124]], "atoms_Å": "Ta 0.000 0.000 0.000; H -0.518 0.851 -1.426; F -0.108 1.696 0.771; F -1.320 -0.689 1.082; F 1.815 -0.125 0.281; F -0.030 -1.471 -1.148"}}, {"species": "TaF4", "name": "tantalum tetrafluoride", "formula": "F4Ta", "spin": "doublet", "⟨S²⟩_in_ωB97M-V": 0.751, "starts_relaxed": {"by the learned potential": 16, "by DFT, until clearly higher": 5}, "in_PBE0-D3(BJ)": {"bonds_to_the_centre": [{"ligand": "F", "count": 4, "distances_Å": {"Ta–F": 1.857}, "bond_order": 0.85, "relaxed_force_constant_N_per_m": 473, "ligand's_intrinsic_charge_e": -0.47}], "angles_degrees": {"F–Ta–F": [97, 140]}, "centre's_charge_e": {"intrinsic": 1.87, "Bader": 2.7}, "centre's_intrinsic_spin_population": 0.96, "dipole_moment_D": 0.0, "highest_filled_level_eV": -6.6, "orbital_gap_eV": 3.92, "zero_point_energy_kJ_per_mol": 21.7, "entropy_at_298_K_J_per_mol_K": 340, "strongest_harmonic_infrared_bands_[cm⁻¹,km/mol]": [[161, 44], [672, 56], [682, 401]], "atoms_Å": "Ta 0.000 0.000 0.000; F 0.083 1.720 -0.693; F -1.391 0.309 1.191; F 1.829 -0.321 0.011; F -0.521 -1.708 -0.510"}}, {"species": "H", "name": "hydrogen atom", "formula": "H", "smiles": "[H]", "spin": "doublet", "⟨S²⟩_in_ωB97M-V": 0.75}], "run_times": ["search over shapes, conformers and spins, with the learned potential OrbMol-v2, 2 runs (5 to 6 atoms): 14 to 16 s each on 4 vCPUs (AMD EPYC).", "PBE0-D3(BJ) relaxations and vibrations, in the DFT code, 3 runs (1 to 6 atoms): 4 to 732 s each on 4 vCPUs (AMD EPYC, Intel Xeon).", "single points in four functionals, with PBE0's charges and bond orders, in the DFT code, 3 runs (1 to 6 atoms): 7 to 64 s each on 4 vCPUs (AMD EPYC, Intel Xeon).", "PBE0 single points without and with spin–orbit coupling, in the DFT code, 3 runs (1 to 6 atoms): 3 to 18 s each on 4 vCPUs (AMD EPYC).", "CCSD(T) in a triple-zeta basis, and MP2 in a quadruple-zeta one, in the DFT code, 2 runs (5 to 6 atoms): 41 to 168 s each on 8 vCPUs (AMD EPYC).", "CCSD(T) in a triple-zeta basis, and MP2 in a quadruple-zeta one, in the DFT code (1 atoms): 2 s on 4 vCPUs (AMD EPYC).", "PBE0-D3(BJ) single points of the two unrelaxed fragments, in the DFT code (5 atoms): 18 s on 4 vCPUs (AMD EPYC)."]}